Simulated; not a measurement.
{"property": "binding of a point defect to a dislocation", "host": "Si", "host_structure": "diamond-cubic", "dislocation": "90° Shockley partial", "burgers_vector": "1/6⟨112⟩, 2.22 Å long", "line": "⟨110⟩", "glide_plane": "{111}", "form": "glide set, with the double-period reconstruction", "defect": "interstitial Na", "series": ["Interstitials at the 90° Shockley partial (double period) in Si, by defect", "Interstitial Na at the dislocations of Si, by dislocation", "Interstitial Na at the 90° Shockley partial (double period) in diamond-cubic elements, by host"], "definition": "The defect's energy in the perfect crystal less that at its best place found at the core, each over the same cell without it, so that a positive value means attraction. The defect is defined by the atoms added and removed, and may take any shape. The main value has the Fermi level at the middle of each method's own gap, and on each side the charge that HSE06 makes stable there, among those found. The cores' own bands keep their filling.", "cell": "A periodic cell of 576 atoms, 15.4 Å long along the line, has two straight dislocations of opposite sign, joined by a ribbon of intrinsic stacking fault. Each lies 19 Å from the nearest other, and the cell was strained to cancel its mean stress, except along the line. One dislocation takes the defect.", "method": "Plane-wave PAW DFT in our DFT code, at 0 K, with no vibrations or spin–orbit coupling. Every run has a cutoff of 330 eV (the middle of its fade, and below the program's default for many elements) and Gaussian smearing of 0.01 eV. r²SCAN relaxed the structures, at its own lattice. The values in HSE06 and a dielectric-dependent r²SCAN hybrid (8.5% exact exchange, which is 1/ε∞ in r²SCAN) are single points on those. Each supercell's energy follows our DFT code's search for lower electronic states, magnetic ones included. The reference is a perfect supercell of 576 atoms with the same length along the line. Forces are under 0.02 eV/Å, at the k-point (¼, ¼, ¼). Charged cells have Kumagai and Oba's correction, with r²SCAN's static permittivity (a mean of 11.7), and the two cells are aligned by the potential at the atoms farthest from the cores. A charge counts only where our own test finds its carriers bound to the defect, and not spread through the cell or along a core. A carrier that only a hybrid's own relaxation would trap is missed.", "search": "At the core the learned potential PET-MAD made 96 relaxations, from unlike hollows and other places and from random leaps. At each charge of the main search another learned potential relaxed 76 starts. In 56 more in all, the interstitial had changed places with a near atom. DFT relaxed 8 structures: the lowest of those, and at other charges its own lowest. The perfect crystal was searched likewise, with 2 in DFT.", "known_errors": "This kind of calculation missed its small check against measurements. In Si, r²SCAN binds neutral O 44% and neutral B 90% more strongly than measured, and neutral Au 53% more weakly, though measurements average over sites. A weaker check of sites, mostly against images of nitride alloys, passed with 9 of 10: in eight cases in GaN, AlN and diamond (four from one experiment) r²SCAN puts the solute on the observed side of the core, as its size alone would, and in GaN it picks the dislocation that gathers more Al, but not the one that gathers more Mg. Binding energies in other hosts, and the charge levels, are unchecked. In 15 repeats, a cell with 1.8 times the atoms changed r²SCAN's binding by 0.025 eV (3%) on average, and by up to 0.08 eV (20%) for a charged dopant in GaAs. In 5, a longer line changed it by 0.016 eV (1%) on average. In 29 random cases, two searches from different seeds, one twice as wide and neither with exchanges of atoms, gave main values within 0.05 eV in 25. For a vacancy and an interstitial in SiC they differed by 0.6 and 0.7 eV (19 and 66%). In 6 cases the energy at some charge differed by over 0.1 eV, so the other charges and the levels are less sure. On 67 bindings in 14 semiconductors, r²SCAN in VASP differed by 0.024 eV (2%) on average, and at most by 0.18 eV (43%), for Cu in InP. That leaves out five in which VASP ended in another spin state, and those in which it gave no value. In 58 tests of r²SCAN, PBEsol and RPBE on small cells, these settings gave forces within 0.5% of those at 600 eV with the default cores.", "charge": {"at_the_core": 1, "in_the_perfect_crystal": 1}, "binding_energy_eV": {"r²SCAN": 1.33, "HSE06": 1.31, "dielectric-dependent r²SCAN hybrid": 1.33}, "agreement": "All find attraction. They span 0.02 eV, or 2% of their mean size.", "by_charge": {"+3": {"r²SCAN at the core": "leaves holes in a band", "r²SCAN in the perfect crystal": "not calculated"}, "+1": {"r²SCAN at the core": "11 Si at 2.69–3.29 Å, 0.0 μB", "r²SCAN in the perfect crystal": "10 Si at 2.51–2.78 Å, 0.0 μB", "binding_eV": {"r²SCAN": 1.33, "HSE06": 1.31}}, "0": {"r²SCAN at the core": "leaves electrons in a band", "r²SCAN in the perfect crystal": "leaves electrons in a band"}, "−1": {"r²SCAN at the core": "leaves electrons in a band", "r²SCAN in the perfect crystal": "not calculated"}}, "charge_levels": {"about": "Transitions between the charges that count, in eV above the perfect crystal's valence edge, so with no shallow, hydrogen-like ones. HSE06 has only the charges that r²SCAN makes stable in or near its gap, at the core or in the crystal. The core's are given only within the window in which the clean core stays neutral, as judged by the clean array's bands and by opening a bond to trap two carriers.", "r²SCAN": {"crystal's_gap": 0.77, "in_the_perfect_crystal": "none found", "window": [0.07, 0.59], "at_the_core": "none found", "binding_eV_with_the_Fermi_level_at_the_window's_ends": [1.33, 1.33]}, "HSE06": {"crystal's_gap": 1.15, "in_the_perfect_crystal": "none found", "window": [0.09, 0.97], "at_the_core": "none found", "binding_eV_with_the_Fermi_level_at_the_window's_ends": [1.31, 1.31]}}, "by_place": {"about": "r²SCAN's binding at each unlike place that it relaxed, with the charge +1 there and in the perfect crystal.", "columns": ["x from the core's middle (Å)", "y", "the clean site's volume (% over the crystal's)", "nearest atoms", "binding (eV)"], "rows": [[1.4, 1.3, 3.4, "11 Si at 2.69–3.29 Å", 1.33], [-1.4, 0.9, 3.1, "10 Si at 2.60–3.24 Å", 1.1], [1.7, -1.2, 0.3, "10 Si at 2.58–3.19 Å", 0.93], [4.8, 1.7, 2.1, "12 Si at 2.56–3.14 Å", 0.69]]}, "structures_in_r²SCAN": {"about": "Of the main states. Atoms are given in Å from the guest, with z along the line, and at the core y normal to {111}. The crystal's nearest neighbours are 2.36 Å apart. An interstitial's clean site is the six nearest atoms of the clean cell. A Löwdin charge depends on its basis, and suits only a comparison of the two places.", "clean_core": {"period_ang": 7.7, "in_7.70_ang_of_line": {"rings_of_3_4_5_or_7_atoms": {"5": 4, "7": 8}, "atoms_without_their_four_usual_neighbours": {}}, "shortest_and_longest_bonds_ang": {"Si–Si": [2.31, 2.46]}, "least_and_greatest_bond_angle_deg": [94, 134]}, "at_the_core": {"ang_from_the_core's_middle": 1.9, "side": "away from the extra half-plane (stretched)", "clean_site's_Voronoi_volume_percent_over_the_crystal's": 3.4, "electron's_potential_energy_at_the_clean_site_over_the_far_atoms'_eV": -0.16, "nearest_atoms": "11 Si at 2.69–3.29 Å", "host_atoms_that_moved_over_0.3_bonds": 0, "Lowdin_charge_e": 0.76, "moment_added_to_the_cell_muB": 0.0, "charge_correction_eV": 0.07, "atoms": ["Na 0.00 0.00 0.00", "Si 2.55 -0.86 0.01", "Si -2.15 -0.87 -1.43", "Si 2.24 1.56 0.12", "Si -1.54 1.50 -1.72", "Si -0.66 -0.86 2.54", "Si -2.01 -1.83 0.85", "Si -1.21 1.50 2.23", "Si 0.91 2.22 -1.79", "Si 1.58 -1.62 2.04", "Si 1.53 -1.79 -2.02", "Si 1.04 2.32 2.09", "Si -2.53 2.23 0.29", "Si -0.71 -1.79 -3.02"]}, "in_the_perfect_crystal": {"nearest_atoms": "10 Si at 2.51–2.78 Å", "host_atoms_that_moved_over_0.3_bonds": 0, "Lowdin_charge_e": 0.76, "moment_added_to_the_cell_muB": 0.0, "charge_correction_eV": 0.07, "atoms": ["Na 0.00 0.00 0.00", "Si 1.18 -0.84 -2.04", "Si 1.18 -0.84 2.04", "Si 0.00 2.51 0.00", "Si -2.36 -0.84 0.00", "Si -2.27 1.60 0.00", "Si 1.14 1.60 -1.96", "Si -1.13 -1.61 -1.96", "Si 1.14 1.60 1.96", "Si -1.13 -1.61 1.96", "Si 2.27 -1.61 0.00"]}}, "run_times": ["r²SCAN relaxation of the host alone in the dipole's cell, with a search for lower electronic states, in our DFT code (576 atoms): 339 s on 32 vCPUs (AMD EPYC).", "a search of a defect's sites and shapes, with the learned potential PET-MAD, 2 runs (576 atoms): 298 to 329 s each on 16 vCPUs (AMD EPYC).", "r²SCAN relaxation of the defect in the dipole's cell, with a search for lower electronic states, in our DFT code, 8 runs (577 atoms): 26 to 48 s each on one H100.", "relaxations with a learned potential, and not DFT, 10 runs (577 atoms): 3 to 20 s each on one shared H100.", "HSE06 single point of the defect in the dipole's cell, with a search for lower electronic states, in our DFT code (577 atoms): 47 s on one H100.", "HSE06 single point of the host alone in the dipole's cell, with a search for lower electronic states, in our DFT code (576 atoms): 44 s on one H200.", "r²SCAN relaxation of carriers that the clean core traps, in the dipole's cell, with a search for lower electronic states, in our DFT code, 2 runs (576 atoms): 328 to 339 s each on 32 vCPUs (AMD EPYC).", "dielectric-dependent r²SCAN hybrid single point of the defect in the dipole's cell, with a search for lower electronic states, in our DFT code (577 atoms): 61 s on one H100.", "dielectric-dependent r²SCAN hybrid single point of the host alone in the dipole's cell, with a search for lower electronic states, in our DFT code (576 atoms): 54 s on one H200.", "r²SCAN relaxation of the host alone in the perfect supercell, with a search for lower electronic states, in our DFT code (576 atoms): 321 s on 32 vCPUs (AMD EPYC).", "r²SCAN relaxation of the defect in the perfect supercell, with a search for lower electronic states, in our DFT code, 2 runs (577 atoms): 25 to 33 s each on one H100.", "HSE06 single point of the defect in the perfect supercell, with a search for lower electronic states, in our DFT code (577 atoms): 47 s on one H100.", "HSE06 single point of the host alone in the perfect supercell, with a search for lower electronic states, in our DFT code (576 atoms): 47 s on one H100.", "dielectric-dependent r²SCAN hybrid single point of the defect in the perfect supercell, with a search for lower electronic states, in our DFT code (577 atoms): 60 s on one H100.", "dielectric-dependent r²SCAN hybrid single point of the host alone in the perfect supercell, with a search for lower electronic states, in our DFT code (576 atoms): 56 s on one H200."]}